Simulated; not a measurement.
{"formula": "Ta2NbRuPt2", "space_group": "Pmma", "property": "magnetic ground state among collinear orders", "method": {"name": "r²SCAN", "program": "dft", "known_error": "On metals with no moment on V to Ni or in an f shell in our tests, it told rightly whether a magnet has a net moment or is an antiferromagnet in 4 of 7, gave moments to 7 of 18 that have no magnetic order, and made weak magnets' moments several times too large. Its competing phases and elements may have used any of our builds. Put on one zero, their energies agreed within 0.13 meV per atom in nine of ten, but about one magnetic run in fifty ended in another state."}, "notes": ["The moments are spins alone, and a site's is that within a sphere whose radius is about 0.4 of its atom's shortest bond.", "The values with spin–orbit coupling rest on a further run, with no atom moved and the spins started along c. All the others leave it out.", "r²SCAN can give a metal moments that are too large, or that the real one lacks, and can choose the wrong order."], "caution": "Some of these results are doubtful; see the notes after them.", "structure": {"cell": {"a": 13.854, "b": 2.84, "c": 4.927}, "sites": [["Ta", "4i", 0.0928, 0, 0.1932], ["Nb", "2e", 0.25, 0, 0.8065], ["Ru", "2f", 0.25, 0.5, 0.3192], ["Pt", "4j", 0.0785, 0.5, 0.6865]], "relaxed_in": "r²SCAN", "starting_structure": "a calculated one from the Open Quantum Materials Database"}, "values": {"magnetic_order": "antiferromagnetic", "kind_of_order_is_decided_in_this_method": true, "net_moment_μB_per_formula_unit": 0.0, "site_moments_μB": {"Ta": [0.13, -0.13], "Nb": [0.3, -0.3]}, "with_spin_orbit": {"sizes_of_spin_moments_μB": {"Nb": 0.29}}, "without_it_on_the_same_k_points": {"sizes_of_spin_moments_μB": {"Nb": 0.29}}, "list_of_orders": [{"order": "the ground state's order (spins opposed in none of the Nb–Nb pairs at 2.84 Å, all at 4.93 Å and none at 7.19 Å)", "energy_meV_per_magnetic_atom": -12.2}, {"order": "spins opposed in none of the Nb–Nb pairs at 2.84 Å, all at 4.93 Å and half at 7.19 Å", "energy_meV_per_magnetic_atom": -10.7}, {"order": "spins opposed in none of the Nb–Nb pairs at 2.84 Å, all at 4.93 Å and all at 7.19 Å", "energy_meV_per_magnetic_atom": -9.8}, {"order": "parallel spins", "energy_meV_per_magnetic_atom": 0}, {"order": "spins opposed in all of the Nb–Nb pairs at 2.84 Å, none at 4.93 Å and none at 7.19 Å", "energy_meV_per_magnetic_atom": 5.7}]}, "ground_state": {"method": "r²SCAN", "program": "dft", "energy_above_hull_meV_per_atom": 109}, "notes_on_the_results": {"notes": ["By their coarse meshes of k-points, the list's energies can be several meV off.", "Spins are parallel out to 2.84 Å, and opposed in all of the Nb–Nb pairs at 4.93 Å and in 2/3 at 5.68 Å. The spins form (001) layers 1.9 to 3.0 Å apart, two up and two down.", "This is the lowest state found from 14 collinear starts. The list's distances and energies, per Nb, are from rougher runs with fewer k-points, on the structure relaxed from parallel spins. With the two compared states relaxed and with the full k-points, this state lies 11.9 meV per Nb below parallel spins. The list leaves out further states, from +1.2 up."]}}